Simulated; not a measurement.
{"film": "amorphous InGaZnO₄ (cooled at 270 K/ps)", "defect": "one H in an oxygen vacancy", "method": "Plane-wave PAW DFT in VASP 6.6.1, with the potentials In_d, Ga_d_GW, Zn, O and H, at 450 eV, in a periodic amorphous cell of about 72 metal atoms, made self-consistent at the one k-point (¼, ¼, ¼). Each run begins with a rough one in PBEsol, which in a charged cell gives a BRMIX warning, as it starts from neutral atoms. Every run is a single point at a structure that r²SCAN relaxed in our DFT code, in a cell that a learned potential had quenched. A defect's structure is a minimum from a search about one site. It needn't be the lowest there, nor its charge the stable one. The cell has one defect for about 100 O, and a uniform background cancels any charge. Its O are matched to the perfect film's by the least movement, which also names any vacant site, and a distance from the defect is from the nearest of that site and its H. r²SCAN and LAK are meta-GGAs, and HSE06 is a screened hybrid. A hyperfine coupling, as ESR or ENDOR sees it, is between the cell's one unpaired electron and a nucleus, with the atoms at rest, scalar relativity and no spin–orbit coupling. It has an isotropic (Fermi contact) part and a dipolar one, and its principal values include both. The core's polarisation is included for O, and left out for the metals. The nuclear g-factors are 5.586 for ¹H, −0.758 for ¹⁷O, 1.231 for ¹¹⁵In, 1.344 for ⁶⁹Ga and 0.350 for ⁶⁷Zn, from PySCF's table. An atom's spin is that within its own sphere, so the atoms' spins add up to less than one, and H's small sphere holds only about 37% of a neutral H atom's. The spread is the share of the atoms over which the spin lies, by the participation ratio of their spins' sizes. The pattern's standard deviation is that in field of all the ESR lines together, resolved splittings included, from the couplings of all the cell's In, Ga and H, taken as those isotopes, over all directions, at a g of 2 and in a much greater field. It isn't one line's width, and where one nucleus gives most of it, ESR may see separate lines. In, Ga and Zn count as bonded to O within 2.65, 2.35 and 2.5 Å, and to H within 2.45, 2.2 and 2.25, and H to O within 1.3. Sites with no such form, which can be most of them, give no value. Two sites that lead to one form count once, and a quantity is over those that have it in all its methods.", "film's_making": "The film is modelled by 8 cubic, periodic and stoichiometric cells of 168 atoms, with no surface and no hydrogen of their own. A learned potential cooled each from a melt, at 270 K/ps from 1,900 to 700 K, at no pressure. r²SCAN relaxed the cells to zero pressure, though a cube keeps a shear stress of about 1 GPa, and aged them: it put a vacancy (neutral, and +2) or a proton at each O, or a hydride beside each metal atom, relaxed, undid that and relaxed again, and kept any form that was over 0.04 eV lower with no O–O or metal–metal bond. A wider search can still find lower ones. A sputtered or ALD film isn't made so, and its structure may differ.", "known_errors": "Such a form is almost never the stable one, and many sites have none. Of about 2,100, 99% lay over the mean of the two neighbouring charges in HSE06, and a neutral H atom by 1.7 to 3.2 eV. In eight small radicals in r²SCAN, each element's largest principal values were on average within 3% of those of PySCF with all electrons. In another, whose spin lies in a p orbital of O, r²SCAN's isotropic part there was 50% too large, and HSE06's 4%. At a Zn with spin in its d shell, the core's term that is left out can exceed the isotropic coupling. In six defects' cells in r²SCAN, four k-points moved the largest isotropic coupling by at most 3%, though in three the gap closed, so a larger cell, which wasn't tried, might not hold the electron so. LAK's and HSE06's values are at r²SCAN's structure, and would differ at their own. No second code has repeated a film.", "lab_check": "Against the largest principal values at ten nuclei, of interstitial Zn in ZnSe, H in CaF₂, muonium in MgO and the radicals ZnH, GaO and InO, HSE06's median miss was 5%, with eight within 30%, which passes our bars of 15% and three quarters. r²SCAN's was 5%, and LAK's 6%. But the only Ga and In among them, in GaO and InO, were 46 and 68% too small in HSE06, 30 and 44% in r²SCAN, and 10 and 12% in LAK. We found no measured coupling of a vacancy, or in a film.", "summary_of": "Hyperfine couplings", "density_g/cm³": 5.75, "cells": 8, "the standard deviation of the whole ESR pattern at charge 0 (with one electron trapped on metals), in mT": {"values": 21, "how_many_of_those_are_of_a_form_that": {"lies over another that a wider search found at its site": 6, "is a separate and much higher structure": 1, "relaxes to another structure in HSE06": 3, "is shallow in r²SCAN, and may ionise in a larger cell": 10}, "mean": {"r²SCAN": 430.8, "LAK": 446.4, "HSE06": 459.9}, "standard_deviation": {"r²SCAN": 218.8, "LAK": 232.3, "HSE06": 234.9}, "least": {"r²SCAN": 70.1, "LAK": 74.3, "HSE06": 73.3}}, "¹H's isotropic coupling at an H that isn't a hydroxyl's at charge 0 (with one electron trapped on metals), in MHz": {"values": 21, "how_many_of_those_are_of_a_form_that": {"lies over another that a wider search found at its site": 6, "is a separate and much higher structure": 1, "relaxes to another structure in HSE06": 3, "is shallow in r²SCAN, and may ionise in a larger cell": 10}, "mean": {"r²SCAN": 49, "LAK": 46, "HSE06": 44}, "standard_deviation": {"r²SCAN": 62, "LAK": 56, "HSE06": 59}, "least": {"r²SCAN": 3, "LAK": 2, "HSE06": 3}, "most": {"r²SCAN": 218, "LAK": 205, "HSE06": 205}, "mean_by_the_atom's_neighbours,_or_for_a_hydroxyl's_H_by_its_O's": {"InZn (5 values)": {"r²SCAN": 32, "LAK": 32, "HSE06": 26}, "Zn2 (4 values)": {"r²SCAN": 39, "LAK": 38, "HSE06": 34}}}, "¹¹⁵In's isotropic coupling at the metal with the most spin at charge 0 (with one electron trapped on metals), in MHz": {"values": 15, "how_many_of_those_are_of_a_form_that": {"lies over another that a wider search found at its site": 5, "is a separate and much higher structure": 1, "relaxes to another structure in HSE06": 3, "is shallow in r²SCAN, and may ionise in a larger cell": 6}, "mean": {"r²SCAN": 5285, "LAK": 5506, "HSE06": 5640}, "standard_deviation": {"r²SCAN": 1358, "LAK": 1452, "HSE06": 1486}, "least": {"r²SCAN": 2884, "LAK": 3001, "HSE06": 3045}, "mean_by_the_atom's_neighbours,_or_for_a_hydroxyl's_H_by_its_O's": {"3 O (5 values)": {"r²SCAN": 5373, "LAK": 5612, "HSE06": 5633}, "4 O (6 values)": {"r²SCAN": 5893, "LAK": 6160, "HSE06": 6380}}}, "⁶⁹Ga's isotropic coupling at the metal with the most spin at charge 0 (with one electron trapped on metals), in MHz": {"values": 5, "how_many_of_those_are_of_a_form_that": {"is shallow in r²SCAN, and may ionise in a larger cell": 4, "lies over another that a wider search found at its site": 1}, "mean": {"r²SCAN": 1906, "LAK": 2021, "HSE06": 1959}, "standard_deviation": {"r²SCAN": 1233, "LAK": 1321, "HSE06": 1277}, "most": {"r²SCAN": 4092, "LAK": 4352, "HSE06": 4215}}}